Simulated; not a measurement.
{"formula": "C24H20BRb", "space_group": "I-42m", "property": "band gap", "method": {"name": "HSE06, without phonons or spin–orbit coupling, but for the values that name the coupling", "program": "dft"}, "notes": ["HSE06's band edges were sought on its k-mesh, at points where the ground state's bands lie at or near their edges, and where its own levels pointed to a narrower gap. So a place that symmetry doesn't fix is usually taken from those bands, and is only rough.", "Coordinates of k are in the reciprocal axes of the conventional cell."], "values": {"band_gap_eV": 4.73, "gap_type": "indirect", "valence_top_at": "near k = (0.67, 0.33, 0.33)", "conduction_bottom_at": "near k = (0, 0, 0.35)", "least_direct_gap_eV": 4.79, "least_direct_gap_at": "near k = (0.02, 0, 0.46)", "band_gap_with_spin_orbit_eV": 4.73}, "structure": {"cell": {"a": 11.008, "c": 7.984}, "sites": [["Rb", "2a", 0, 0, 0], ["B", "2b", 0, 0, 0.5], ["C", "8i", 0.0824, 0.0824, 0.3729], ["C", "8i", 0.2096, 0.2096, 0.1164], ["C", "16j", 0.0395, 0.1926, 0.3065], ["C", "16j", 0.1014, 0.2554, 0.1812], ["H", "8i", 0.2571, 0.2571, 0.0168], ["H", "16j", 0.0459, 0.2292, 0.6482], ["H", "16j", 0.0644, 0.3398, 0.1328]], "relaxed_in": "r²SCAN+rVV10", "starting_structure": "a measured one from the Crystallography Open Database"}, "ground_state": {"method": "r²SCAN+rVV10", "program": "dft", "energy_above_hull_meV_per_atom": 133, "band_gap_eV": 3.97, "magnetic_order": "none"}, "notes_on_the_results": {"notes": ["Spin–orbit coupling doesn't change the gap in r²SCAN on this structure, and so is taken not to change HSE06's."], "on_the_method": {"known_error": "In our tests on crystals other than halides to which it gave 4 to 6 eV, HSE06 missed 14 measured band gaps by 0.4 eV on average, nearly always too narrow, and 28 edges of absorption by as much, either way."}}, "run_times": {"this_property": ["HSE06 single point with band energies (46 atoms, 3×3×3 k-mesh, bands at 6 k-points): 64 s on 16 vCPUs (AMD EPYC).", "r²SCAN single point (46 atoms, 3×3×3 k-mesh): 15 s on 4 vCPUs (AMD EPYC).", "r²SCAN single point (46 atoms, 96 k-points): 13 s on 16 vCPUs (AMD EPYC).", "r²SCAN single point with band energies, 2 runs (46 atoms, 3×3×3 k-mesh): 12 s (bands at 32 k-points) and 20 s (bands at 42 k-points) on 16 vCPUs (AMD EPYC).", "r²SCAN+SOC single point with band energies (46 atoms, 3×3×3 k-mesh, with a search for the band edges over many further k-points): 60 s on 16 vCPUs (AMD EPYC).", "Together these used 46 vCPU-minutes.", "Of these, the runs added for a study of the band edges with spin–orbit coupling (methods run: r²SCAN, r²SCAN+SOC) used 29 vCPU-minutes.", "A calculation may also rest on runs that weren't added for it."]}}